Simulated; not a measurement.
{"formula": "BaMgSiS4", "space_group": "P2_1/m", "property": "orbital make-up of the electronic states", "method": {"name": "r²SCAN, with Löwdin's projections of the states", "program": "our DFT code", "known_error": "In our tests on 61 crystals, our DFT code and VASP agreed within 0.05 eV on a centre and 1 point on a share nine times in ten, but another choice of orbitals often changes a share by 10 to 60% of itself, and typically moves a centre by 0.1 eV, or by 0.3 for an early metal's d and 0.7 for a metal's p."}, "notes": ["Our DFT code projects the states on free atoms' orbitals, made orthogonal by Löwdin's method, and our own script averages over energy, so counts and shares are approximate.", "A shell's centre is the mean energy of the middle 80% of its filled states, over all its element's atoms, and its marks are the means around their 10% and 90% points. Its count includes its share of the bonds, so a formally empty shell has one too.", "Energies are from the valence-band top, and states are counted down to −17 eV. A shell may have gaps between its marks, so its centre is a mean and needn't be a level. Weight in a distant band can pull a mark far out, and the centre too.", "The shares of the highest filled and the lowest empty state are means over any states that are degenerate with them. Those within 0.3 eV can differ, since a flatter band nearby can outweigh that state.", "The empty d shell of Ba is projected on for the shares, and not for the counts.", "The d shell of Ba is wide enough to take in part of the neighbours' states, so its weight in the filled states can be too high.", "These states are calculated without spin–orbit coupling, which would split Ba 5p.", "The remaining notes are on the crystal's structure and ground state.", "The gap in r²SCAN is typically 20 to 30% too narrow, by our tests."], "caution": "Some of these results are doubtful; see the notes after them.", "values": {"filled_shells": {"Ba 5p": {"electrons_per_atom": 6.0, "centre_eV": -12.85, "lower_mark_eV": -13.4, "upper_mark_eV": -12.1}, "Si 3p": {"electrons_per_atom": 2.3, "centre_eV": null, "lower_mark_eV": null, "upper_mark_eV": -3.5}, "S 3p": {"electrons_per_atom": 5.0, "centre_eV": -2.55, "lower_mark_eV": -5.2, "upper_mark_eV": -1.0}}, "shares_within_0.3_eV_of_the_valence_band_top_percent": {"S 3p": 96, "Ba 5d": 1, "Si 3p": 1, "the rest": 2}, "shares_within_0.3_eV_of_the_conduction_band_bottom_percent": {"Ba 5d": 36, "S 3p": 13, "Si 3p": 8, "the rest": 43}, "shares_of_the_highest_filled_state_percent": {"S 3p": 98, "the rest": 1}, "shares_of_the_lowest_empty_state_percent": {"Ba 5d": 42, "S 3p": 16, "Si 3p": 3, "the rest": 39}}, "structure": {"cell": {"a": 6.072, "b": 6.831, "c": 8.38, "beta": 106.27}, "sites": [["Ba", "2e", 0.2471, 0.25, 0.067], ["Mg", "2e", 0.1663, 0.25, 0.5163], ["Si", "2e", 0.7777, 0.25, 0.684], ["S", "2e", 0.5357, 0.25, 0.4515], ["S", "2e", 0.6594, 0.25, 0.8971], ["S", "4f", 0.0191, 0.0123, 0.7105]], "relaxed_in": "r²SCAN", "starting_structure": "a calculated one from the Alexandria database"}, "ground_state": {"method": "r²SCAN", "program": "our DFT code", "energy_above_hull_meV_per_atom": 78, "magnetic_order": "none"}, "notes_on_the_results": {"notes": ["Part of Si 3p lies far down, among the s bands, which pull its lower mark down to −13.0 eV, and can pull its centre too, which comes out at −7.30 eV, so neither is given as a value.", "The highest energy at which Ba 5p holds most of the states is −12.68 eV, with no empty range between that and the next filled states.", "The rest of the states lies in shells that aren't named, such as most elements' outer s, or in no orbital, as between the atoms. At the conduction-band bottom it is so large that the named shells are a poor description. Most metals' empty p shells aren't projected on, so their neighbours' counts and shares take in part of that weight."]}, "run_times": {"this_property": ["Our DFT code, r²SCAN single point with density of states, 2 runs (14 atoms, 60 k-points, 560-point k-mesh for the density of states): 29 to 30 s each on 16 vCPUs (AMD EPYC).", "Of these, the runs added for the analysis of the shells (methods run: r²SCAN) used 8.0 vCPU-minutes.", "Of these, the runs added for the analysis of the band edges (methods run: r²SCAN) used 7.7 vCPU-minutes.", "A calculation may also rest on runs that weren't added for it."]}}